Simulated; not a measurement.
{"formula": "CaPdIn3", "space_group": "Pnma", "property": "relaxed structure and formation energy", "method": {"name": "r²SCAN", "program": "dft", "known_error": "On alloys and other crystals with few anions or none in our tests, it missed measured formation enthalpies by 0.05 eV per atom and volumes by 1.5% on average. Its competing phases and elements may have used any of our builds. Put on one zero, their energies agreed within 0.13 meV per atom in nine of ten, but about one magnetic run in fifty ended in another state."}, "notes": ["A learned potential took the relaxation's first steps, and DFT finished it. No distortion of lower symmetry was looked for, except any that an order of spins or orbitals brings, so the crystal may be unstable against one.", "The hull is built from a list of measured and predicted phases of these elements, in the same method. Most of those were relaxed by a learned potential and then loosely by DFT, which in a few left the potential's cell as it was.", "In our tests the cohesive energies of 22 transition metals missed by 0.4 eV per atom on average, and a compound carries its elements' errors in proportion.", "The states at the Fermi level are averaged over about 0.1 eV.", "A label such as In1 counts that element's sites, in the structure's order.", "The formation energy is relative to fcc Ca, fcc Pd (ferromagnetic in r²SCAN, unlike the real metal; the moments lower that metal by about 10 meV per Pd atom) and tetragonal In.", "Our list of phases has no other structure of this formula, so none was compared."], "values": {"formation_energy_eV_per_atom": -0.576, "energy_above_hull_meV_per_atom": 37, "cohesive_energy_eV_per_atom": 3.25, "band_gap_eV": 0.0, "states_at_fermi_level_per_eV_per_atom": 0.33, "unenhanced_sommerfeld_coefficient_mJ_per_K2_per_mol_of_atoms": 0.77, "density_g_per_cm3": 6.89, "volume_Å3_per_atom": 23.67, "magnetic_order": "none", "dimensions_of_bonding": 3, "is_polar": false, "nearest_neighbours_Å": {"Pd–In": 2.68, "Ca–Pd": 3.24}, "neighbours": {"Ca": "2 Pd at 3.24 Å, 11 In at 3.31 to 4.06 Å and 2 Ca at 4.15 Å", "Pd": "7 In at 2.68 to 2.84 Å and 2 Ca at 3.24 Å", "In1": "3 Pd (1 at 2.77 and 2 at 2.80 Å), 6 In (2 at 3.03, 2 at 3.20 and 2 at 3.39 Å) and 3 Ca (2 at 3.31 and 1 at 3.43 Å) [distorted cuboctahedron]", "In2": "2 Pd at 2.84 Å, 6 In (2 at 3.03, 2 at 3.12 and 2 at 3.38 Å) and 4 Ca (2 at 3.35, 1 at 3.72 and 1 at 4.02 Å)", "In3": "2 Pd at 2.68 and 2.72 Å (150° apart), 6 In (2 at 3.12, 2 at 3.38 and 2 at 3.39 Å) and 3 Ca (2 at 3.36 and 1 at 3.48 Å)"}, "lowest_mixture_of_other_formulas": [{"formula": "CaIn2", "space_group": "P6_3/mmc", "share_of_atoms": 0.4, "formation_energy_eV_per_atom": -0.594, "structure_is_from": "the Materials Project"}, {"formula": "Pd2In3", "space_group": "P-3m1", "share_of_atoms": 0.333, "formation_energy_eV_per_atom": -0.556, "structure_is_from": "the Materials Project"}, {"formula": "CaPdIn2", "space_group": "Cmcm", "share_of_atoms": 0.267, "formation_energy_eV_per_atom": -0.715, "structure_is_from": "the Materials Project"}], "energy_above_that_mixture_meV_per_atom": 37}, "structure": {"cell": {"a": 9.027, "b": 4.415, "c": 11.875}, "sites": [["Ca", "4c", 0.1948, 0.25, 0.0015], ["Pd", "4c", 0.1205, 0.25, 0.3597], ["In", "4c", 0.0564, 0.25, 0.5874], ["In", "4c", 0.3492, 0.25, 0.7115], ["In", "4c", 0.4076, 0.25, 0.3024]], "relaxed_in": "r²SCAN", "before_relaxation": {"source": "a calculated one from the Alexandria database", "space_group": "Pnma", "cell": {"a": 9.081, "b": 4.46, "c": 11.965}, "sites": [["Ca", "4c", 0.1957, 0.25, 0.0016], ["Pd", "4c", 0.1188, 0.25, 0.3591], ["In", "4c", 0.0568, 0.25, 0.5876], ["In", "4c", 0.3492, 0.25, 0.7098], ["In", "4c", 0.4073, 0.25, 0.3054]]}}, "notes_on_the_results": {"notes": ["No moments survive from a start with parallel spins."]}, "run_times": {"relaxation_and_ground_state": ["The learned potential PET-MAD, first guess at the structure, which DFT may not use (20 atoms): 11 s on 4 vCPUs (AMD EPYC).", "r²SCAN single point, 2 runs (20 atoms): 32 s (72 k-points, light settings) and 48 s (24 k-points, spin-polarised) on 4 vCPUs (Intel Xeon).", "r²SCAN single point, 2 runs (20 atoms): 16 s (72 k-points, spin-polarised, light settings) and 36 s (192 k-points) on 16 vCPUs (Intel Xeon).", "r²SCAN relaxation (20 atoms, 84 k-points, 5 steps): 12 s on 16 vCPUs (AMD EPYC).", "r²SCAN single point with band energies (20 atoms, 120 k-points, bands at 117 k-points): 30 s on 16 vCPUs (AMD EPYC).", "Together these used 31 vCPU-minutes."]}}